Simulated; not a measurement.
{"title": "Dissociative adsorption, on bare Si(100), with buckled dimers (p(2×2)): Si(OEt)₄ dissociates at its bond to OEt", "sort": "dissociative adsorption", "process": "Steps of this sort occur in chemical vapour and atomic layer deposition. These molecules and this surface are one of many combinations that were calculated for comparison, and need not be a working process.", "equation": "Si(OEt)₄ → Si(OEt)₃* + OEt*", "notation": "A star marks what is bound to the surface. OEt is ethoxo.", "surface": "bare Si(100), with buckled dimers (p(2×2))", "molecules": ["Si(OEt)₄, tetraethoxysilane (TEOS)"], "series": [{"series": "on several surfaces: Si(OEt)₄ dissociates at its bond to OEt", "what_changes": "the surface", "here": "bare Si(100), with buckled dimers (p(2×2))"}, {"series": "on bare Si(100), with buckled dimers (p(2×2)): SiL₄ dissociates at its bond to L", "what_changes": "the ligand L", "here": "OEt"}], "method": {"slab": "The slab was cut from the bulk crystal, with 7 atomic layers and an H-capped back. The lowest 2 layers and their H are held. The cell has r²SCAN+rVV10's own lattice constants. The p(2×2) buckling stands in for the real face's closely related c(4×2). For this record DFT relaxed all but the 32 held atoms of the slab's 72 (Si₅₆H₁₆), in a periodic cell of 10.87 by 10.87 Å at 90° (1.18 nm²) that is 30 Å high. Any DFT that went into making the slab beforehand, as for its lattice constants, was done in our DFT code, another plane-wave PAW code.", "dft": "Plane-wave PAW DFT in VASP 6.6.1, with a cutoff of 500 eV, a 2×2 mesh of k-points shifted from Γ by 0.5 and 0.5 of a step, Gaussian smearing of 0.01 eV and a dipole correction. Each gas is one molecule in a box, at the same cutoff. The PAW datasets are VASP's C_GW_new, H_GW, O_GW_new and Si, whose projectors are applied in real space on slabs. Structures were converged on r²SCAN+rVV10's own forces, to 0.03 eV/Å unless a doubt says otherwise, by our optimiser, in which a learned potential only chooses the next point. Each energy is then a single point from a fresh start, with its total moment held at a whole number. Where a closed shell on a slab had orbitals that polarise easily, or a narrow gap, a start with opposed moments was tried too, and a triplet if that won, if the gap was narrow or, in r²SCAN+rVV10, if one atom had filled and empty levels close together. A molecule with a small gap was tried at other total moments. Other methods began from r²SCAN+rVV10's moments, and on a slab kept an open shell's total. The lowest state is given, and that search can miss a lower one. The values in HSE06-D3(BJ), rev-vdW-DF2 and RPBE are such single points on r²SCAN+rVV10's structures, and not those methods' own minima or saddles. RPBE has no dispersion term, so can put a state that dispersion binds, as it does a large adsorbed molecule, far too high. Short launches in RPBE start each run, seed its spins, and print the charges of r²SCAN+rVV10's orbitals, which they then hold still. Their energies and forces, of which VASP can warn, aren't used.", "search": "Paths were searched with the potential PET-MAD (PET-MAD-S 1.6, learned from r²SCAN without spin), with D3(BJ) added. From 8 choices of reacting atoms it relaxed 224 poses with the bonds half made, tried to climb from 40 of them to saddles, and drove the bonds from 20 other starts, and found 29 paths, repeats included. The choices were of these sorts: with the molecule's Si brought to a Si atom bonded to three Si, and its O to a Si atom bonded to three Si, across the bond between those; with the molecule's Si brought to a Si atom bonded to three Si, and its O to a Si atom bonded to three Si. A second learned potential made 188 further searches for saddles and relaxed 200 poses of the adsorbed gas. The path that is given began as the second potential's proposal. 4 of the lowest paths were then tried in DFT. The record gives one that runs downhill from the gas if there is one, and otherwise the lowest, preferring those without side reactions. Each saddle has a negative curvature in DFT, and was followed down on both sides. A lower path, or another reaction altogether, may exist. Any barrier between the gas and the path's start wasn't searched for in DFT.", "zero_point_terms": "They are harmonic, from the vibrations of 14 atoms at and around the reacting bonds, with all the others held. Each is for r²SCAN+rVV10's own states, and needn't suit a method whose value is between others. None is given for a value whose free molecule isn't wholly among those atoms. DFT's are from central differences of 0.03 Å, which soften the turning of an X–H, so that a free H₂'s or HF's reads up to about 200i cm⁻¹. "}, "known_errors": ["This sort of step missed our check against measurements. Against 2 measured activation energies of water's and methanol's sticking on Si(001), with zero-point terms added, r²SCAN+rVV10 was off by 0.45 eV on average (123% of their mean size), and too low in each. On the same structures the error was 0.27 eV (74%) in HSE06-D3(BJ), 0.33 eV (92%) in rev-vdW-DF2, 0.15 eV (40%) in RPBE. An apparent activation energy of sticking is only a rough measure of the saddle's energy from the gas. No precursor was checked. These checks, and any counts of repeated searches, are from calculations in our DFT code, another code. On our DFT code's structures for 81 cases, VASP's barriers and energies differed from that code's by a mean 0.016 eV in r²SCAN+rVV10 (1.4% of their mean size), by 0.009 eV or less in HSE06-D3(BJ) and RPBE (under 1%), and by 0.031 eV in rev-vdW-DF2 (3%). In the 38 quickest of 64 cases that were repeated whole, r²SCAN+rVV10's values differed by a median 0.013 eV (1%). But three of those searches ended with another path or site, and had values up to fourfold, or 1.5 eV, apart.", "In 97 random steps of this kind, searched with one potential, a second search with twice the tries found a path more than 0.1 eV lower, or one with no barrier, in 16, where barriers averaged 0.9 eV. Three slower ones hadn't ended, and neither search can find a mechanism that wasn't among its routes.", "In our DFT code, a finer k-mesh moved barriers and reaction energies by under 0.01 eV on average (under 1%), and by 0.17 eV at most.", "Energies are electronic ones, extrapolated to no smearing, with no zero-point, thermal or entropy terms and no spin–orbit coupling. They hold for this slab and coverage, and the slab's size wasn't varied for this case."], "reacting_bonds": {"site_and_mechanism": "with the molecule's Si brought to a Si atom bonded to three Si, and its O to a Si atom bonded to three Si, across the bond between those", "bonds_to_form": ["Si73–Si50", "O76–Si53"], "bonds_to_break": ["Si73–O76"], "bonds_free_to_break_or_stay": ["Si50–Si53"]}, "outcome": "One saddle was found on the path.", "values": [{"quantity": "barrier", "definition": "The energy of the saddle less that of the adsorbed complex. The path itself starts 0.20 eV above the latter, and no barrier between those two was calculated.", "eV": {"r²SCAN+rVV10": 0.45, "HSE06-D3(BJ)": 0.48, "rev-vdW-DF2": 0.35, "RPBE": 0.1}}, {"quantity": "saddle's energy from the gas", "definition": "The energy of the saddle less that of the reactants apart. It's negative where the saddle lies below the gas's level.", "eV": {"r²SCAN+rVV10": -1.23, "HSE06-D3(BJ)": -1.34, "rev-vdW-DF2": -1.23, "RPBE": 0.32}, "agreement": "The slab's 3 methods with dispersion agree on the sign, and span 0.11 eV, or 9% of r²SCAN+rVV10's value. RPBE, without dispersion, has the opposite sign to r²SCAN+rVV10."}, {"quantity": "reverse barrier", "definition": "The energy of the saddle less that of the path's end.", "eV": {"r²SCAN+rVV10": 1.5, "HSE06-D3(BJ)": 1.46, "rev-vdW-DF2": 1.31, "RPBE": 0.97}}, {"quantity": "largest rise", "definition": "Each method's own largest rise from one state to a later one, between the reactants and the products, among the states that it calculated. In r²SCAN+rVV10 it's from the adsorbed complex to the saddle.", "eV": {"r²SCAN+rVV10": 0.45, "HSE06-D3(BJ)": 0.48, "rev-vdW-DF2": 0.35, "RPBE": 0.32}}, {"quantity": "adsorption energy", "definition": "The energy of the adsorbed complex less that of the reactants apart. It's negative where the gas binds, before it reacts. Only places near the reacting sites were searched.", "eV": {"r²SCAN+rVV10": -1.68, "HSE06-D3(BJ)": -1.82, "rev-vdW-DF2": -1.58, "RPBE": 0.22}, "agreement": "The slab's 3 methods with dispersion agree on the sign, and span 0.24 eV, or 14% of r²SCAN+rVV10's value. RPBE, without dispersion, has the opposite sign to r²SCAN+rVV10."}, {"quantity": "reaction energy", "definition": "The energy of the path's end less that of the reactants apart. It's negative where the step releases energy. The product is the minimum in which this path ends, and may not be the lowest.", "eV": {"r²SCAN+rVV10": -2.73, "HSE06-D3(BJ)": -2.8, "rev-vdW-DF2": -2.54, "RPBE": -0.65}, "agreement": "The slab's 3 methods with dispersion agree on the sign, and span 0.26 eV, or 10% of r²SCAN+rVV10's value. RPBE, without dispersion, has the same sign as r²SCAN+rVV10."}, {"quantity": "reaction energy to the lowest product found", "definition": "The same equation's energy, to the lowest product of a separate search over sites and conformers, which a learned potential proposed and DFT relaxed. No path to that product was calculated. This case's series take this value. Its route or site, before it relaxed: with the molecule's Si brought to a Si atom bonded to three Si, and its O to a Si atom bonded to three Si, across the bond between those. In it Si50 is bonded to Si73, Si41, Si42 and Si53; Si53 is bonded to O84, Si44, Si45 and Si50; Si73 is bonded to O76, O100, O92 and Si50; O84 is bonded to C83 and Si53.", "eV": {"r²SCAN+rVV10": -2.82, "HSE06-D3(BJ)": -2.94, "rev-vdW-DF2": -2.67, "RPBE": -0.74}, "agreement": "The slab's 3 methods with dispersion agree on the sign, and span 0.27 eV, or 10% of r²SCAN+rVV10's value. RPBE, without dispersion, has the same sign as r²SCAN+rVV10."}], "notes": ["No rate is given, since the barrier or the vibrations that were calculated don't support one.", "HSE06-D3(BJ)'s exact exchange is on VASP's coarser grid (PRECFOCK = Fast). "], "states": {"about": "All of these are r²SCAN+rVV10's, unless a key names another method. An atom's number is its place in the cell, and a bonded neighbour is any atom within about 1.3 times the sum of the covalent radii, which at a saddle can be a mere contact. Energies count from the surface before the step, with any arriving gas far away. An imaginary wavenumber is from DFT's curvature along a direction that the optimiser's model gave, so its size is roughly a lower limit. Stiff vibrations are the harmonic ones above 1300 cm⁻¹, of the atoms around the reacting bonds alone. A slab's gap and edges are those of the whole thin slab at its k-points, surface states and underside included, so they aren't the material's own. Those points omit Γ, so they can overstate even the slab's gap, and serve only to compare states. Where a molecule has no bound empty level, its LUMO is a state of its box. The dipole is the whole cell's, and is positive where its positive end is on top. Bader's charges are left out where their basins were doubtful, and on a slab with covalent bonds between like atoms, where their signs can mislead. Hirshfeld's are on another scale, and are usually several times smaller. ", "in_order": [{"state": "the surface before the step", "is": "a minimum", "lengths_Å": {"Si50–Si53": 2.34}, "bonded_neighbours_Å": {"Si50": "Si53 2.34, Si42 2.38, Si41 2.38", "Si53": "Si45 2.33, Si44 2.33, Si50 2.34"}, "hirshfeld_charges_e": {"Si50": -0.08, "Si53": 0.1}, "gap_eV": {"r²SCAN+rVV10": 0.45, "HSE06-D3(BJ)": 0.8}, "band_edges_from_the_vacuum_eV": {"r²SCAN+rVV10": {"highest_filled": -5.35, "lowest_empty": -4.91}, "HSE06-D3(BJ)": {"highest_filled": -5.5, "lowest_empty": -4.7}}, "dipole_e_Å": -0.22}, {"state": "the arriving gas", "is": "a molecule of SiC₈H₂₀O₄", "lengths_Å": {"Si73–O76": 1.63}, "stiff_vibrations_per_cm": [1391, 1501, 3013, 3057], "bonded_neighbours_Å": {"Si73": "O92 1.63, O76 1.63, O100 1.63, O84 1.63", "O76": "C75 1.43, Si73 1.63"}, "hirshfeld_charges_e": {"Si73": 0.54, "O76": -0.23}, "homo_lumo_gap_eV": {"r²SCAN+rVV10": 6.52, "HSE06-D3(BJ)": 7.1}}, {"state": "the adsorbed complex", "is": "a minimum off the path, the lowest that was found with the gas whole, which may lie at another site", "energy_eV": -1.68, "lengths_Å": {"Si73–O76": 1.61, "O84–Si53": 1.87, "Si73–Si53": 3.23}, "stiff_vibrations_per_cm": [1394, 1484, 2999, 3049], "bonded_neighbours_Å": {"Si53": "O84 1.87, Si45 2.37, Si44 2.38, Si50 2.41", "Si73": "O100 1.61, O92 1.61, O76 1.61, O84 1.72", "O76": "C75 1.44, Si73 1.61", "O84": "C83 1.50, Si73 1.72, Si53 1.87"}, "hirshfeld_charges_e": {"Si53": 0.13, "Si73": 0.56, "O76": -0.21, "O84": -0.13}, "gap_eV": {"r²SCAN+rVV10": 0.56, "HSE06-D3(BJ)": 0.93}, "dipole_e_Å": 0.54, "other_bonds_since_the_reactants": "Si53–O84 formed"}, {"state": "the path's start", "is": "a minimum", "energy_eV": -1.48, "lengths_Å": {"Si73–Si50": 3.53, "O76–Si53": 1.87, "Si73–O76": 1.72, "Si50–Si53": 2.41}}, {"state": "the saddle", "is": "a saddle", "energy_eV": -1.23, "lengths_Å": {"Si73–Si50": 2.59, "O76–Si53": 1.76, "Si73–O76": 1.9, "Si50–Si53": 2.34}, "angles_deg": {"O76–Si73–Si50": 78, "Si53–Si50–Si73": 78, "Si73–O76–Si53": 115, "Si50–Si53–O76": 88}, "stiff_vibrations_per_cm": [1371, 1465, 3015, 3139], "bonded_neighbours_Å": {"Si50": "Si53 2.34, Si41 2.34, Si42 2.35, Si73 2.59", "Si53": "O76 1.76, Si50 2.34, Si44 2.35, Si45 2.36", "Si73": "O100 1.65, O92 1.65, O84 1.66, O76 1.90, Si50 2.59", "O76": "C75 1.48, Si53 1.76, Si73 1.90"}, "hirshfeld_charges_e": {"Si50": -0.02, "Si53": 0.13, "Si73": 0.47, "O76": -0.14}, "gap_eV": {"r²SCAN+rVV10": 0.63, "HSE06-D3(BJ)": 1.0}, "dipole_e_Å": 0.34}, {"state": "the path's end", "is": "a minimum", "energy_eV": -2.73, "lengths_Å": {"Si73–Si50": 2.35, "O76–Si53": 1.66, "Si73–O76": 3.65, "Si50–Si53": 2.39}, "stiff_vibrations_per_cm": [1367, 1492, 2958, 3024], "bonded_neighbours_Å": {"Si50": "Si41 2.35, Si73 2.35, Si42 2.38, Si53 2.39", "Si53": "O76 1.66, Si44 2.36, Si45 2.37, Si50 2.39", "Si73": "O84 1.62, O92 1.63, O100 1.77, Si50 2.35", "O76": "C75 1.43, Si53 1.66"}, "hirshfeld_charges_e": {"Si50": -0.01, "Si53": 0.16, "Si73": 0.43, "O76": -0.22}, "gap_eV": {"r²SCAN+rVV10": 0.65, "HSE06-D3(BJ)": 1.01}, "dipole_e_Å": 0.58, "other_bonds_since_the_reactants": "Si49–O100 formed"}]}, "structures": {"about": "Positions in Å of the reacting groups and the atoms that hold them, with the vacuum along +z. The slab is periodic in its plane, so two bonded atoms may be printed a cell apart. The minima and saddles are r²SCAN+rVV10's.", "the path's start": "Si41 4.22 6.79 13.75; Si42 6.79 9.36 13.74; Si44 6.66 4.13 13.75; Si45 9.45 6.93 13.78; Si49 3.43 4.73 14.48; Si50 5.84 7.75 15.20; Si53 7.51 6.06 14.84; Si73 7.31 6.20 18.01; C74 10.35 5.20 17.11; C75 9.08 4.53 16.66; O76 7.95 5.51 16.57; H77 10.24 5.63 18.11; H78 10.65 6.00 16.42; H79 11.14 4.45 17.14; H80 8.74 3.75 17.34; H81 9.17 4.13 15.65; C82 7.40 6.18 21.32; C83 8.48 5.69 20.38; O84 7.93 5.22 19.14; H85 7.84 6.51 22.27; H86 6.86 7.02 20.89; H87 6.68 5.38 21.54; H88 9.20 6.48 20.18; H89 9.02 4.84 20.81; C90 8.30 9.88 18.98; C91 7.33 8.98 18.25; O92 7.91 7.67 18.14; H93 8.49 9.51 19.99; H94 9.25 9.92 18.44; H95 7.89 10.89 19.05; H96 6.37 8.90 18.77; H97 7.13 9.35 17.24; C98 3.45 5.38 18.29; C99 4.90 5.04 18.47; O100 5.70 6.15 18.01; H101 3.23 5.57 17.23; H102 2.82 4.55 18.62; H103 3.18 6.28 18.85; H104 5.14 4.85 19.52; H105 5.16 4.15 17.89", "the saddle": "Si41 4.18 6.76 13.71; Si42 6.83 9.40 13.71; Si44 6.65 4.10 13.73; Si45 9.49 6.93 13.77; Si49 3.44 4.72 14.52; Si50 5.92 7.66 15.00; Si53 7.56 6.01 14.76; Si73 6.29 6.89 17.45; C74 9.73 5.35 17.60; C75 8.42 4.78 17.11; O76 7.58 5.85 16.52; H77 9.56 6.10 18.38; H78 10.29 5.81 16.78; H79 10.34 4.54 18.01; H80 7.83 4.34 17.91; H81 8.57 4.05 16.32; C82 6.08 7.14 20.93; C83 7.24 6.73 20.05; O84 6.80 6.14 18.84; H85 6.44 7.55 21.88; H86 5.48 7.91 20.43; H87 5.44 6.29 21.15; H88 7.88 7.60 19.84; H89 7.85 5.98 20.56; C90 6.98 10.77 17.67; C91 5.96 9.66 17.60; O92 6.54 8.43 17.98; H93 7.37 10.89 18.68; H94 7.83 10.55 17.01; H95 6.54 11.72 17.35; H96 5.12 9.87 18.28; H97 5.53 9.59 16.59; C98 2.84 6.43 18.65; C99 3.99 5.54 18.23; O100 4.79 6.22 17.25; H101 2.25 6.74 17.78; H102 2.18 5.90 19.35; H103 3.21 7.34 19.14; H104 4.61 5.25 19.08; H105 3.62 4.63 17.75", "the path's end": "Si41 4.19 6.68 13.48; Si42 6.79 9.42 13.80; Si44 6.66 4.09 13.71; Si45 9.46 6.91 13.78; Si49 3.44 4.90 14.79; Si50 5.89 7.50 14.88; Si53 7.64 5.87 14.90; Si73 4.57 7.10 16.79; C74 9.91 4.84 17.55; C75 8.58 4.41 17.00; O76 7.86 5.54 16.51; H77 9.77 5.59 18.33; H78 10.52 5.29 16.76; H79 10.46 3.98 17.95; H80 7.96 3.94 17.77; H81 8.71 3.66 16.20; C82 5.77 7.52 20.09; C83 6.32 6.92 18.81; O84 5.26 6.33 18.04; H85 6.58 7.95 20.68; H86 5.04 8.31 19.86; H87 5.27 6.76 20.68; H88 6.85 7.67 18.21; H89 7.04 6.12 19.02; C90 4.83 10.52 17.47; C91 3.78 9.70 16.78; O92 3.71 8.37 17.32; H93 4.63 10.58 18.55; H94 5.82 10.08 17.32; H95 4.85 11.54 17.07; H96 2.78 10.13 16.91; H97 3.97 9.65 15.70; C98 2.07 6.02 18.50; C99 2.74 5.10 17.52; O100 3.37 5.86 16.40; H101 1.36 6.68 17.99; H102 1.53 5.41 19.22; H103 2.79 6.63 19.04; H104 3.54 4.50 17.97; H105 2.02 4.44 17.03"}, "run_times": ["search for the step's paths with the learned potential PET-MAD and D3(BJ) (105 atoms): 5,390 s on 16 vCPUs (AMD EPYC).", "first guesses at the step's saddles with the learned potential PET-MAD and D3(BJ) (105 atoms): 406 s on 16 vCPUs (AMD EPYC).", "searches for saddles and their ends with a learned potential, and not DFT, 3 runs (105 atoms): 29 to 518 s each on one shared H100.", "turning groups about their bonds, with no energies: 4 s on 4 vCPUs (AMD EPYC).", "relaxations with a learned potential, and not DFT, 2 runs (105 atoms): 23 to 57 s each on one shared H100.", "checks of the proposed structures with the learned potential PET-MAD and D3(BJ), 2 runs (105 atoms): 20 to 197 s each on 8 vCPUs (AMD EPYC, Intel Xeon).", "r²SCAN+rVV10 relaxation in VASP, with the learned potential PET-MAD choosing the steps, 9 runs (72 to 105 atoms): 471 to 2,971 s each on 32 vCPUs (AMD EPYC, Intel Xeon).", "r²SCAN+rVV10 single point in VASP, after a rough start in RPBE, 12 runs (72 to 105 atoms): 657 to 3,233 s each on 32 vCPUs (AMD EPYC, Intel Xeon).", "r²SCAN+rVV10 relaxation of a molecule in VASP, with the learned potential PET-MAD choosing the steps (33 atoms): 3,271 s on 8 vCPUs (AMD EPYC).", "r²SCAN+rVV10 single point of a molecule in VASP, after a rough start in RPBE (33 atoms): 321 s on 8 vCPUs (AMD EPYC).", "r²SCAN+rVV10 search for saddles and their ends in VASP, with the learned potential PET-MAD choosing the steps (105 atoms): 18,724 s on 32 vCPUs (AMD EPYC).", "search for the lowest product with the learned potential PET-MAD and D3(BJ) (105 atoms): 694 s on 16 vCPUs (AMD EPYC).", "rev-vdW-DF2 single point in VASP, after a rough start in RPBE, 5 runs (72 to 105 atoms): 361 to 1,307 s each on 16 vCPUs (AMD EPYC, Intel Xeon).", "RPBE single point in VASP, after a rough start in RPBE, 5 runs (72 to 105 atoms): 171 to 645 s each on 16 vCPUs (AMD EPYC, Intel Xeon).", "HSE06-D3(BJ) single point in VASP, after a rough start in RPBE, 5 runs (72 to 105 atoms): 899 to 1,859 s each on 32 vCPUs (AMD EPYC, Intel Xeon).", "rev-vdW-DF2 single point of a molecule in VASP, after a rough start in RPBE (33 atoms): 162 s on 8 vCPUs (AMD EPYC).", "RPBE single point of a molecule in VASP, after a rough start in RPBE (33 atoms): 98 s on 8 vCPUs (AMD EPYC).", "HSE06-D3(BJ) single point of a molecule in VASP, after a rough start in RPBE (33 atoms): 157 s on 8 vCPUs (AMD EPYC).", "r²SCAN+rVV10 force constants by finite differences in VASP, 4 runs (72 to 105 atoms): 2,842 to 10,829 s each on 32 vCPUs (AMD EPYC).", "r²SCAN+rVV10 force constants by finite differences in VASP (33 atoms): 6,257 s on 8 vCPUs (AMD EPYC)."]}